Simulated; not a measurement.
{"material": "amorphous Hf₅₈Si₃₂Lu₁₀ oxide", "family": "amorphous high-κ oxides", "design": {"base": "Hf", "second": "Lu", "second_percent": 10, "third": "Si", "third_percent": 32, "fourth": null, "fourth_percent": 0, "nitrogen": 0}, "nominal_atomic_percent": {"Hf": 19.66, "Lu": 3.39, "O": 66.1, "Si": 10.85}, "method": "One cell of this glass, which learned potentials quenched from the melt and DFT then relaxed. One cell's values scatter about the glass's. Springs kept the hot anions from pairing. So fast a quench leaves more disorder than a real glass has, and the composition may really crystallise or unmix. VASP then calculated the cells in r²SCAN+rVV10 at one k-point, without spin. A cell counts as relaxed if no force is over 0.15 eV/Å. A learned potential proposes how the ions follow a strain or a field, and directions in which it slides are pinned. That can leave one cell's modulus a fifth too high. The moduli are Voigt's averages, an upper bound. Neighbours are counted within 1.32 times the cation's usual distance to its three nearest anions, and their means are over the cations. The mean bond length averages each kind of bond's median. The formation energy is from the elements' crystals and molecules, whose runs had their own cutoff and k-meshes, with no correction. The electrons' responses are plain r²SCAN's. The spectrum is of independent electrons on a finer mesh, with the empty bands raised by HSE06's shift. Tauc's line is fitted where α is 30,000 to 200,000 per cm, and no gap is given where it ends well below the cells' lowest transitions. The index is at 633 nm, from ε∞ in a finite field, with that spectrum's dispersion.", "check_against_measurements": {"summary": "Against measurements on dense films and bulk glasses of oxides and oxynitrides, this method's mean error, and its root-mean-square error in a change, were: density 1% low and 5% (45 cases); Young's modulus 18% low and 21% (29 cases); index 1% high and 3% (34 cases); dielectric constant κ 3% low and 37% (76 cases); Tauc gap 13% low and 23% (31 cases, and 1 with no value). Over amorphous materials of all sorts, they were 1% high and 2% for 50 bond lengths, and 1% high and 13% for 53 coordination numbers. No formation energy or thermal conductivity was compared.", "properties": {"density": {"bar": "met", "least_change_taken_as_resolved": "12%"}, "Young's modulus": {"bar": "missed, with an error in a change of 21% (23% among films), against a bar of 11% and 64% for predicting no change", "least_change_taken_as_resolved": "26%"}, "refractive index": {"bar": "missed, with an error in a change of 4.1% among films, against a bar of 3.5% and 19% for predicting no change", "least_change_taken_as_resolved": "7%"}, "dielectric constant κ": {"bar": "missed, with an error in a change of 37% (45% among films), against a bar of 15% and 90% for predicting no change", "least_change_taken_as_resolved": "57%"}, "Tauc gap": {"bar": "missed, with an error in a change of 23%, against a bar of 9% and 39% for predicting no change", "least_change_taken_as_resolved": "26%"}, "mean bond length": {"bar": "missed, with an error in a change of 2.7% among films, against a bar of 2% and 22% for predicting no change", "least_change_taken_as_resolved": "4%"}, "mean coordination number": {"bar": "missed, with an error in a change of 13% (15% among films), against a bar of 10% and 69% for predicting no change", "least_change_taken_as_resolved": "17%"}}}, "atoms_in_the_cell": {"Hf": 20, "Lu": 2, "O": 65, "Si": 11}, "density_g_per_cm3": 6.484, "youngs_modulus_gpa": 85.199, "mean_coordination": 5.273, "mean_bond_length_angstrom": 1.977, "formation_energy_ev_per_atom": -3.447, "bulk_modulus_gpa": 65.21, "shear_modulus_gpa": 33.223, "failures": [], "structure_from_the_learned_potential": {"cubic_cell_side_angstrom": 11.039, "positions_angstrom": {"Hf": [[6.568, 7.486, 5.945], [2.297, 4.836, 0.127], [4.097, 7.937, 8.177], [5.906, 7.922, 0.627], [5.964, 2.534, 6.81], [5.654, 4.237, 4.078], [8.199, 5.239, 1.371], [4.065, 2.517, 9.763], [10.351, 4.522, 10.08], [9.822, 8.271, 6.885], [8.27, 6.876, 9.44], [0.738, 10.688, 5.884], [2.686, 9.953, 0.075], [8.961, 5.581, 4.829], [5.555, 5.357, 9.333], [4.511, 0.721, 3.922], [1.068, 7.763, 8.972], [1.056, 2.024, 10.969], [6.139, 0.217, 0.684], [7.79, 1.932, 2.995]], "Lu": [[8.47, 1.845, 10.162], [3.357, 5.717, 6.119]], "O": [[7.024, 0.064, 9.704], [5.681, 3.461, 8.667], [0.449, 9.244, 7.414], [7.708, 7.283, 1.747], [10.486, 2.37, 9.806], [7.946, 1.167, 1.092], [0.624, 9.195, 10.493], [8.112, 4.354, 6.236], [2.674, 0.787, 10.416], [6.997, 9.367, 5.395], [1.737, 4.496, 6.553], [4.243, 4.512, 10.595], [2.565, 5.9, 1.734], [6.595, 2.541, 4.753], [2.285, 9.341, 1.883], [4.069, 2.88, 3.56], [10.37, 4.055, 7.726], [6.838, 6.8, 7.911], [0.22, 0.338, 0.712], [8.145, 0.404, 4.171], [1.095, 5.917, 9.898], [6.981, 3.923, 2.508], [4.991, 7.38, 9.938], [5.274, 1.821, 0.04], [2.788, 8.66, 9.597], [4.718, 9.75, 0.352], [0.47, 3.959, 0.554], [5.047, 0.776, 5.906], [4.589, 9.856, 7.764], [9.476, 6.135, 10.947], [2.728, 0.93, 2.98], [9.684, 2.517, 3.243], [1.294, 3.095, 3.5], [6.796, 5.915, 4.617], [0.144, 1.425, 5.233], [3.972, 9.875, 3.917], [6.858, 6.02, 10.849], [6.993, 9.554, 1.58], [10.639, 6.217, 6.157], [8.767, 3.698, 0.197], [4.979, 4.056, 6.053], [4.41, 1.486, 8.031], [4.197, 5.817, 8.056], [9.695, 9.966, 5.687], [10.548, 4.003, 5.133], [2.538, 0.145, 6.596], [5.897, 0.862, 2.594], [9.352, 5.503, 2.949], [8.378, 4.821, 8.891], [4.64, 7.547, 6.168], [2.158, 3.227, 9.704], [2.686, 7.595, 3.775], [8.001, 2.397, 7.881], [2.614, 2.924, 1.233], [4.786, 7.202, 2.055], [10.093, 7.236, 8.628], [7.566, 8.593, 10.288], [8.385, 9.181, 8.015], [2.275, 7.312, 7.478], [1.316, 9.703, 4.36], [9.435, 10.608, 10.005], [8.617, 7.389, 5.574], [8.8, 8.991, 3.502], [9.64, 9.153, 1.119], [4.024, 5.495, 3.957]], "Si": [[2.645, 2.535, 2.805], [8.343, 9.972, 4.713], [2.57, 9.198, 3.464], [3.52, 6.563, 2.839], [10.943, 2.659, 4.223], [10.499, 10.082, 0.135], [8.692, 3.848, 7.623], [0.205, 4.726, 6.461], [8.051, 9.894, 9.422], [4.06, 0.165, 7.115], [8.348, 8.751, 2.003]]}}, "structure_relaxed_by_dft": {"cubic_cell_side_angstrom": 11.05, "positions_angstrom": {"Hf": [[6.584, 7.483, 5.957], [2.284, 4.849, 0.123], [4.101, 7.938, 8.195], [5.929, 7.94, 0.62], [5.951, 2.529, 6.832], [5.659, 4.235, 4.085], [8.209, 5.246, 1.363], [4.072, 2.524, 9.794], [10.371, 4.543, 10.07], [9.853, 8.252, 6.88], [8.278, 6.878, 9.439], [0.719, 10.703, 5.909], [2.705, 9.96, 0.072], [8.959, 5.577, 4.819], [5.554, 5.357, 9.368], [4.523, 0.756, 3.932], [1.068, 7.783, 8.986], [1.059, 2.037, 10.966], [6.146, 0.215, 0.684], [7.78, 1.924, 2.999]], "Lu": [[8.488, 1.848, 10.18], [3.375, 5.722, 6.123]], "O": [[7.036, 0.057, 9.713], [5.685, 3.468, 8.677], [0.46, 9.236, 7.432], [7.724, 7.295, 1.736], [10.509, 2.386, 9.792], [7.955, 1.159, 1.1], [0.639, 9.225, 10.506], [8.107, 4.34, 6.232], [2.69, 0.794, 10.442], [7.021, 9.381, 5.448], [1.735, 4.48, 6.537], [4.231, 4.515, 10.613], [2.573, 5.92, 1.725], [6.573, 2.514, 4.746], [2.301, 9.378, 1.887], [4.067, 2.898, 3.546], [10.375, 4.052, 7.714], [6.851, 6.794, 7.914], [0.202, 0.366, 0.715], [8.154, 0.403, 4.181], [1.081, 5.917, 9.901], [6.992, 3.925, 2.519], [5.024, 7.389, 9.941], [5.315, 1.845, 0.042], [2.802, 8.619, 9.647], [4.733, 9.761, 0.343], [0.464, 3.96, 0.54], [5.014, 0.792, 5.926], [4.55, 9.873, 7.784], [9.481, 6.136, 10.95], [2.741, 0.936, 2.967], [9.676, 2.518, 3.238], [1.282, 3.091, 3.486], [6.808, 5.903, 4.633], [0.137, 1.426, 5.23], [3.982, 9.921, 3.934], [6.87, 6.025, 10.862], [7.009, 9.573, 1.575], [10.652, 6.218, 6.155], [8.78, 3.71, 0.188], [4.97, 4.043, 6.056], [4.41, 1.491, 8.064], [4.219, 5.823, 8.066], [9.713, 9.961, 5.705], [10.543, 4.006, 5.123], [2.503, 0.175, 6.641], [5.9, 0.857, 2.587], [9.358, 5.519, 2.942], [8.395, 4.82, 8.891], [4.655, 7.554, 6.185], [2.162, 3.236, 9.712], [2.71, 7.623, 3.77], [8.0, 2.39, 7.892], [2.611, 2.94, 1.222], [4.803, 7.216, 2.047], [10.107, 7.22, 8.633], [7.58, 8.595, 10.303], [8.412, 9.161, 8.031], [2.279, 7.304, 7.501], [1.333, 9.727, 4.391], [9.45, 10.607, 10.016], [8.627, 7.382, 5.577], [8.793, 8.995, 3.519], [9.661, 9.174, 1.135], [4.041, 5.506, 3.942]], "Si": [[2.642, 2.54, 2.796], [8.354, 9.984, 4.736], [2.582, 9.232, 3.476], [3.533, 6.583, 2.83], [10.941, 2.657, 4.216], [10.515, 10.103, 0.145], [8.694, 3.84, 7.62], [0.201, 4.721, 6.448], [8.062, 9.893, 9.428], [4.033, 0.181, 7.138], [8.362, 8.766, 2.01]]}}, "run_times": ["melt and quench on the learned potential PET-MAD-S 1.6 (with VASP's single points, to correct its pressure), 6 runs (98 to 103 atoms): 7,475 to 9,192 s each on 4 vCPUs (AMD EPYC).", "r²SCAN+rVV10 relaxation in VASP, 6 runs (98 to 103 atoms): 623 to 1,482 s each on 16 vCPUs (AMD EPYC, Intel Xeon).", "r²SCAN response to a field in VASP, 4 runs (98 to 103 atoms): 1,485 to 2,884 s each on 16 vCPUs (AMD EPYC, Intel Xeon).", "r²SCAN+rVV10 force constants in VASP, 4 runs (98 to 103 atoms): 871 to 1,420 s each on 16 vCPUs (AMD EPYC).", "r²SCAN+rVV10 elastic constants in VASP, 6 runs (98 to 103 atoms): 1,162 to 3,311 s each on 16 vCPUs (AMD EPYC).", "HSE06 levels in VASP, 4 runs (98 to 103 atoms): 309 to 534 s each on 16 vCPUs (AMD EPYC, Intel Xeon).", "r²SCAN optical spectrum in VASP, 4 runs (98 to 103 atoms): 914 to 1,498 s each on 16 vCPUs (AMD EPYC)."]}